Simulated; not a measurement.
{"formula": "MgAl2S4", "space_group": "Pnma", "property": "large polarons", "method": {"name": "r²SCAN, by Fröhlich's model and Feynman's solution of it, from the band masses, the Born charges and the vibrations at Γ", "program": "our DFT code", "known_error": "In our tests on six simple semiconductors and halides, the electrons' coupling lay within 20% of the value that follows from measurements in five (listed by Devreese, arXiv:cond-mat/0004497) and was half of it in CuCl (whose measured phonon we took from memory), and holes, edges of d or f bands and compounds of Pb, Bi or Po weren't tested."}, "notes": ["Masses are in electron masses, at the polar phonons' energy from each band edge, and α is the Fröhlich coupling. The model leaves out short-range forces, which can trap a carrier whatever its α.", "Here k is in the reciprocal vectors of the cell that is given.", "The remaining notes are on the crystal's structure and ground state.", "The gap in r²SCAN is typically 20 to 30% too narrow, by our tests."], "caution": "The crystal's structure or ground state is in some doubt; see the notes after the results.", "values": {"electron_frohlich_coupling": 1.36, "electron_polaron_binding_meV": 72, "electron_polaron_mass_m_e": 0.85, "hole_frohlich_coupling": 2.17, "hole_polaron_binding_meV": 118, "hole_polaron_mass_m_e": 2.5, "mean_longitudinal_polar_phonon_meV": 53}, "structure": {"cell": {"a": 12.549, "b": 7.232, "c": 5.926}, "sites": [["Mg", "4c", 0.2344, 0.25, 0.4975], ["Al", "4a", 0, 0, 0], ["Al", "4c", 0.4147, 0.25, 0.9099], ["S", "4c", 0.0738, 0.25, 0.7711], ["S", "4c", 0.4159, 0.25, 0.2866], ["S", "8d", 0.1581, 0.5047, 0.2393]], "relaxed_in": "r²SCAN", "starting_structure": "a measured one from the Crystallography Open Database"}, "ground_state": {"method": "r²SCAN", "program": "our DFT code", "energy_above_hull_meV_per_atom": 0, "magnetic_order": "none"}, "notes_on_the_results": {"notes": ["ε∞ is 4.97 and ε₀ is 9.85, and 1/ε∞ − 1/ε₀, as a mean over directions, is 0.0999. The longitudinal polar modes that screen most lie between 41 and 66 meV.", "Electrons, at a point near k = (0, 0.23, 0): the conductivity mass is 0.65, and α uses ⟨√m⟩² = 0.70. Summed over the polar modes, α is 1.36, and with a mean phonon of 52 meV the length √(ħ/2mω) is 10.2 Å. The polaron is bound by 72.4 meV, and its mass is 0.85. By direction and band, the masses run from about 0.44 to 1.6 or more, so one mass stands for them only roughly.", "Holes, at a point near k = (0.12, 0.17, 0.01): the conductivity mass is 1.6, and α uses ⟨√m⟩² = 1.8. Summed over the polar modes, α is 2.17, and with a mean phonon of 53 meV the length √(ħ/2mω) is 6.3 Å. The polaron is bound by 118 meV, and its mass is 2.5. With the band's anisotropy, the coupling is taken to add to the polaron's mass as α = 2.43 would in a round band. By direction and band, the masses run from about 0.83 to 3.0 or more, so one mass stands for them only roughly.", "The remaining notes are on the crystal's structure and ground state.", "Only estimates put some other structures of this formula higher, so one may still be lower. They rest on stored DFT results in ABINIT's r²SCAN, shifted by a fit to the scale of our DFT code's r²SCAN. Only the shift depends on structures that a learned potential relaxed."]}, "run_times": {"this_property": ["Our DFT code, r²SCAN DFPT Γ-point phonons, permittivity and Born charges with their ground state (28 atoms, 16 k-points, 256-point k-mesh for the field's response in a reduced basis): 2.4 min on one H100 GPU.", "Our DFT code, r²SCAN single point with band energies, 2 runs (28 atoms, 16 k-points): 19 s (bands at 99 k-points) and 54 s (bands at 393 k-points) on 16 vCPUs (AMD EPYC).", "Our DFT code, r²SCAN single point with band energies, 3 runs (28 atoms, 16 k-points): from 9 s (bands at 1 k-point) to 12 s (bands at 5 k-points) on 4 vCPUs (AMD EPYC), summing to 30 s.", "Together these used 21 vCPU-minutes and 2.4 min of an H100."]}}